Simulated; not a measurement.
{"formula": "Mg2Pd2Al3", "space_group": "C2/m", "property": "electric field gradients and quadrupole couplings", "method": {"name": "r²SCAN", "program": "our DFT code", "known_error": "In our tests on 74 crystals, 83 quadrupole couplings of various elements lay typically 10% from the measured ones, and within 25% four times in five, though small ones can be far off."}, "notes": ["The gradients are for atoms at rest. Vzz is the tensor's principal value of largest size. A coupling is the size of eQVzz/h, for the isotope's tabulated quadrupole moment Q (Stone, IAEA, INDC(NDS)-0833, 2021). A site's number counts its element's sites in the structure's order.", "The gradient at Pd is what is left of large parts that cancel. In our repeats of gradients over 0.3 × 10²¹ V/m² that passed our other checks, our DFT code's and VASP's sizes differed by over a quarter at 3 of 36 sites of Pd and 12 of 55 of Pt."], "caution": "Some of these results are doubtful; see the notes after them.", "structure": {"cell": {"a": 9.347, "b": 4.095, "c": 6.738, "beta": 111.89}, "sites": [["Mg", "4i", 0.3487, 0, 0.2105], ["Pd", "4i", 0.3673, 0, 0.7965], ["Al", "2a", 0, 0, 0], ["Al", "4i", 0.1353, 0, 0.4482]], "relaxed_in": "r²SCAN", "starting_structure": "a calculated one from the Open Quantum Materials Database"}, "values": {"sites": {"Mg": {"Vzz_1e21_V_per_m2": -1.62, "asymmetry": 0.45, "isotope": "25Mg", "quadrupole_coupling_size_MHz": 7.82, "highest_NQR_line_MHz": 2.26}, "Pd": {"Vzz_1e21_V_per_m2": -6.62, "asymmetry": 0.81, "isotope": "105Pd", "quadrupole_coupling_size_MHz": 106, "highest_NQR_line_MHz": 28.8}, "Al1": {"Vzz_1e21_V_per_m2": 4.79, "asymmetry": 0.74, "Vzz_axis": "at 89° to its shortest bond (to Pd)", "isotope": "27Al", "quadrupole_coupling_size_MHz": 17.0, "highest_NQR_line_MHz": 4.69}, "Al2": {"Vzz_1e21_V_per_m2": 1.61, "asymmetry": 0.95, "Vzz_axis": "at 72° to its shortest bond (to Pd)", "isotope": "27Al", "quadrupole_coupling_size_MHz": 5.7, "highest_NQR_line_MHz": 1.52}}}, "ground_state": {"method": "r²SCAN", "program": "our DFT code", "energy_above_hull_meV_per_atom": 0, "magnetic_order": "none"}, "notes_on_the_results": {"notes": ["By Löwdin's projections, Al1's p orbital along the axis of Vzz holds 0.77 electrons, and the two across it 0.93 each on average; Al2's p orbital along the axis of Vzz holds 0.83 electrons, and the two across it 0.90 each on average. These counts move charge from anions to cations, so they compare only between sites with like neighbours, and to about 0.03 electron. In our tests an imbalance of under 0.2 electron followed the gradient poorly.", "At Mg and Pd, a coarser mesh of k-points may change the gradient by up to a quarter, or by 0.04 × 10²¹ V/m² where it is small.", "Where the asymmetry is near 1, Vzz's sign and axis say little."]}, "run_times": {"this_property": ["Our DFT code, r²SCAN single point with electric field gradients, 2 runs (7 atoms): 14 s (1,680 k-points) and 22 s (3,600 k-points) on 16 vCPUs (AMD EPYC).", "Our DFT code, r²SCAN single point (7 atoms, 800 k-points): 10 s on 16 vCPUs (AMD EPYC).", "Together these used 12 vCPU-minutes."]}}